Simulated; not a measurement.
{"formula": "Gd2GeB2O8", "space_group": "Pbcn", "property": "magnetic ordering temperature, exchange couplings and magnons", "method": {"name": "r²SCAN fit to collinear orders' energies, with a classical Monte Carlo", "program": "The DFT code and UppASD 6.0.2", "known_error": "Our tests had too few crystals with such spins to give its error."}, "notes": ["These values belong to the calculated collinear order, which may well not be the real one, and another order would have others.", "The couplings are from the energies of collinear orders, with the relaxed crystal held. 12 runs were made, in cells of up to 104 atoms. The k-meshes have 8 to 16 points.", "The magnons are from linear spin-wave theory without anisotropy.", "The Curie–Weiss temperature is much rougher than an ordering temperature, and can have the wrong sign where couplings compete.", "A coupling's neighbours are the number of such pairs that an atom of its first site has, on average.", "With the same couplings, quantum spins S would have mean-field and Curie–Weiss temperatures (S + 1)/S times as large as these classical ones.", "The model leaves out the spins' dipolar energy, which matters where they order at a few kelvin.", "The remaining notes are on the crystal's structure and ground state.", "The gap in r²SCAN is typically 20 to 30% too narrow, by our tests.", "r²SCAN can choose the wrong magnetic order, or give one to a crystal that really has none."], "caution": "The crystal's structure or ground state is in some doubt; see the notes after the results.", "structure": {"cell": {"a": 13.518, "b": 4.421, "c": 9.337}, "sites": [["Gd", "8d", 0.1401, 0.0414, 0.0257], ["Ge", "4c", 0, 0.5748, 0.25], ["B", "8d", 0.2003, 0.4692, 0.2965], ["O", "8d", 0.0045, 0.2033, 0.9019], ["O", "8d", 0.1067, 0.343, 0.2327], ["O", "8d", 0.1922, 0.4622, 0.45], ["O", "8d", 0.2159, 0.2178, 0.7413]], "relaxed_in": "r²SCAN", "starting_structure": "a measured one from the Crystallography Open Database"}, "values": {"neel_temperature_K": 1.8, "mean_field_temperature_K": 2.6, "curie_weiss_temperature_K": -1.4, "model_keeps_the_order": true, "magnon_bandwidth_meV": 0.23, "fastest_magnon_speed_km_per_s": 0.075, "slowest_magnon_speed_km_per_s": 0.05, "mean_spins_with_what_they_induce_μB": {"Gd": 7.0}, "chief_couplings": [{"pair": "Gd–Gd", "distance_Å": 3.7, "neighbours": 2, "spins": "opposed", "J_meV": -0.13}, {"pair": "Gd–Gd", "distance_Å": 3.84, "neighbours": 1, "spins": "opposed", "J_meV": -0.21}, {"pair": "Gd–Gd", "distance_Å": 4.42, "neighbours": 2, "spins": "parallel", "J_meV": 0.05}, {"pair": "Gd–Gd", "distance_Å": 4.68, "neighbours": 2, "spins": "parallel", "J_meV": 0.02}, {"pair": "Gd–Gd", "distance_Å": 5.83, "neighbours": 2, "spins": "opposed", "J_meV": -0.03}]}, "ground_state": {"method": "r²SCAN", "program": "dft", "energy_above_hull_meV_per_atom": 0, "magnetic_order": "antiferromagnetic", "kind_of_order_is_decided_in_this_method": false}, "notes_on_the_results": {"notes": ["They are fitted to E = −Σ J e·e over pairs of unit vectors, so a positive J favours parallel spins. There are 7 couplings, out to 5.8 Å, which take in those of longer bonds. Of the couplings, 2 are too small to tell from none, and taken as none. The fit misses the energies by 0.00 meV per spin, where those energies span 0.52 meV per spin.", "All of one atom's couplings add up to: Gd +0.67 meV. In such a sum each counts as positive where it favours this order. In the model, parallel spins lie 0.52 meV per spin above this order, with the structure held.", "In the model this order is stable against every small turn, so no spiral, canting or other order lies lower.", "The remaining notes are on the crystal's structure and ground state.", "The magnetic order is undecided, since the lowest states are too close to rank with confidence.", "The gap depends on the order: in r²SCAN and on the same k-points, another state, with a net moment of 3.5 μB per formula unit, has a gap that is 0.06 eV narrower."]}, "run_times": {"this_property": ["r²SCAN single point, 12 runs (spin-polarised): from 17 s (52 atoms, 16 k-points) to 36 s (104 atoms, 8 k-points) on 16 vCPUs (AMD EPYC), summing to 5.0 min.", "UppASD, classical Heisenberg Monte Carlo temperature scan with the model's ground state and spin waves (8 spins and 36 couplings per cell, supercells of some thousands of spins): 26 s on 16 vCPUs (AMD EPYC).", "Together these used 87 vCPU-minutes."]}}